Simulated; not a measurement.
{"formula": "AcIrH4", "space_group": "C2/c", "property": "band gap", "method": {"name": "HSE06, without phonons or spin–orbit coupling, but for the values that name the coupling", "program": "dft", "known_error": "In our tests on nine compounds of Pd, Pt or Ir without moments, none an oxide, fluoride or chloride, HSE06 missed the measured gap by 0.3 eV on average, either way."}, "notes": ["In our tests on eight semiconductors of Ru or Ir, HSE06's gaps were 0.3 eV wider than measured on average, and r²SCAN's were the nearer in six.", "HSE06's band edges were sought on its k-mesh, at points where the ground state's bands lie at or near their edges, and where its own levels pointed to a narrower gap. So a place that symmetry doesn't fix is usually taken from those bands, and is only rough.", "The change that spin–orbit coupling makes to the gap is from HSE06 made self-consistent with it.", "Coordinates of k are in the reciprocal axes of the conventional cell."], "values": {"band_gap_eV": 2.24, "gap_type": "indirect", "valence_top_at": "near k = (0.25, 0, 0.25)", "conduction_bottom_at": "near k = (0, 0.33, 0)", "least_direct_gap_eV": 2.28, "least_direct_gap_at": "near k = (0, 0.33, 0)", "band_gap_with_spin_orbit_eV": 1.96, "gap_type_with_spin_orbit": "indirect, but nearly direct", "least_direct_gap_with_spin_orbit_eV": 1.97}, "structure": {"cell": {"a": 8.141, "b": 4.813, "c": 7.707, "beta": 105.17}, "sites": [["Ac", "4e", 0, 0.2187, 0.25], ["Ir", "4c", 0.25, 0.25, 0], ["H", "8f", 0.0416, 0.2889, 0.912], ["H", "8f", 0.2058, 0.0546, 0.5803]], "relaxed_in": "r²SCAN", "starting_structure": "a calculated one from the Open Quantum Materials Database"}, "ground_state": {"method": "r²SCAN", "program": "dft", "energy_above_hull_meV_per_atom": 0, "band_gap_eV": 1.78, "band_gap_with_spin_orbit_eV": 1.54, "magnetic_order": "none"}, "run_times": {"this_property": ["HSE06 single point with band energies, 2 runs (12 atoms): 15 s (30 k-points, bands at 3 k-points) and 19 s (64 k-points, bands at 7 k-points) on 16 vCPUs (Intel Xeon).", "HSE06+SOC single point with band energies (12 atoms, 30 k-points, bands at 3 k-points): 6.5 min on 32 vCPUs (Intel Xeon).", "Together these used 3.6 vCPU-hours."]}}